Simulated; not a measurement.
{"formula": "Ba2CaAg2CuF14", "space_group": "C2/c", "property": "magnetic ground state among collinear orders", "method": {"name": "r²SCAN", "program": "dft", "known_error": "On insulators without a U in our tests, it told rightly whether a magnet has a net moment or is an antiferromagnet in 124 of 135, missed measured ordered moments by 0.4 μB on average, and gave an order to 9 of 22 that really have none. Its competing phases and elements may have used any of our builds. Put on one zero, their energies agreed within 0.13 meV per atom in nine of ten, but about one magnetic run in fifty ended in another state."}, "notes": ["The moments are spins alone, and a site's is that within a sphere whose radius is about 0.4 of its atom's shortest bond.", "A label such as F2 counts that element's sites, in the structure's order."], "caution": "Some of these results are doubtful; see the notes after them.", "structure": {"cell": {"a": 13.713, "b": 5.441, "c": 15.078, "beta": 90.8}, "sites": [["Ag", "8f", 0.1154, 0.4772, 0.3766], ["Ba", "8f", 0.1956, 0.4395, 0.1224], ["Ca", "4e", 0, 0.9274, 0.25], ["Cu", "4a", 0, 0, 0], ["F", "8f", 0.0223, 0.4201, 0.6635], ["F", "8f", 0.0441, 0.0782, 0.1151], ["F", "8f", 0.0786, 0.2894, 0.4949], ["F", "8f", 0.1166, 0.1977, 0.958], ["F", "8f", 0.1314, 0.1858, 0.2835], ["F", "8f", 0.1641, 0.2907, 0.7746], ["F", "8f", 0.2433, 0.0689, 0.5811]], "relaxed_in": "r²SCAN", "starting_structure": "a calculated one from the Materials Project"}, "values": {"magnetic_order": "antiferromagnetic", "kind_of_order_is_decided_in_this_method": true, "net_moment_μB_per_formula_unit": 0.0, "site_moments_μB": {"Ag": [0.83, -0.83], "Cu": [1.03, -1.03], "F2": [0.09, -0.09], "F1": [0.13, -0.13], "F5": [0.12, -0.12], "F4": [0.17, -0.17], "F6": [0.16, -0.16], "F7": [0.18, -0.18]}, "list_of_orders": [{"order": "the ground state's order (spins opposed in all of the Ag–Cu pairs at 3.56 Å, all of the Ag–Ag pairs at 4.89 Å, none at 4.92 Å and half of the Ag–Cu pairs at 5.59 Å)", "energy_meV_per_magnetic_atom": -5.9}, {"order": "spins opposed in all of the Ag–Cu pairs at 3.56 Å, all of the Ag–Ag pairs at 4.89 Å, all at 4.92 Å and half of the Ag–Cu pairs at 5.59 Å", "energy_meV_per_magnetic_atom": -5.3}, {"order": "spins opposed in none of the Ag–Cu pairs at 3.56 Å, none of the Ag–Ag pairs at 4.89 Å, all at 4.92 Å and all of the Ag–Cu pairs at 5.59 Å", "energy_meV_per_magnetic_atom": -0.8}, {"order": "parallel spins", "energy_meV_per_magnetic_atom": 0}, {"order": "Ag opposed to Cu (spins opposed in all of the Ag–Cu pairs at 3.56 Å, none of the Ag–Ag pairs at 4.89 Å, none at 4.92 Å and all of the Ag–Cu pairs at 5.59 Å)", "energy_meV_per_magnetic_atom": 43}]}, "ground_state": {"method": "r²SCAN", "program": "dft", "energy_above_hull_meV_per_atom": 42}, "notes_on_the_results": {"notes": ["By their coarse meshes of k-points, the list's energies can be several meV off.", "The crystal's relaxation began in space group Cc with 40 atoms in the primitive cell, and ended within 0.03 Å of the higher symmetry of space group C2/c.", "Spins are opposed in all of the Ag–Cu pairs at 3.58 Å and in none at 3.76 Å.", "This is the lowest state found from 27 collinear starts. The list's distances and energies, per Ag or Cu atom, are from rougher runs with fewer k-points, on the structure relaxed from parallel spins. With the two compared states relaxed and with the full k-points, this state lies 7.9 meV per Ag or Cu atom below parallel spins. The list leaves out further states, from −0.6 up.", "Without a U, the gap in r²SCAN of a compound with moments on an open d shell can be several times too narrow."]}}